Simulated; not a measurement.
{"formula": "LaCr4Al8", "space_group": "I4/mmm", "property": "altermagnetism and spin splitting", "method": {"name": "r²SCAN", "program": "dft", "known_error": "Its classing of a given order agreed with a second analysis for all 137 antiferromagnets in our tests, so it is as sure as the calculated order and structure."}, "notes": ["The remaining notes are on the crystal's structure and ground state.", "r²SCAN puts the magnetic metals Cr, Fe and Co too low in energy beside many of their compounds, so one that has been made can seem unstable, most of all where that element is among its competing phases.", "r²SCAN can give a metal moments that are too large, or that the real one lacks, and can choose the wrong order."], "structure": {"cell": {"a": 9.152, "c": 5.231}, "sites": [["La", "2a", 0, 0, 0], ["Cr", "8f", 0.25, 0.25, 0.25], ["Al", "8i", 0.3518, 0, 0], ["Al", "8j", 0.2708, 0.5, 0]], "relaxed_in": "r²SCAN", "starting_structure": "a calculated one from the Materials Project"}, "values": {"is_altermagnet": false, "largest_spin_moment_within_a_sphere_μB": 3.02, "best_other_order_less_best_altermagnet_meV_per_magnetic_atom": -191}, "ground_state": {"method": "r²SCAN", "program": "dft", "energy_above_hull_meV_per_atom": 9, "magnetic_order": "antiferromagnetic"}, "notes_on_the_results": {"notes": ["In the calculated order, spins are opposed in all of the Cr–Cr pairs at 2.62 Å. The real crystal's pattern can be another.", "It isn't an altermagnet, since a translation takes one spin's atoms to the other's, which makes the two spins' bands the same at every k-point. Of the orders that were searched, the best altermagnet lies 191 meV per Cr higher. That compares the best order of each sort on the structure and k-points of the search's rougher runs, and so leaves out what each gains by relaxing."]}}